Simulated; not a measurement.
{"film": "Mo2N", "face": "β-Mo₂N(001)", "precursor": "MoH2Cp2", "co_reactants": ["(CH3)3CNH2"], "abbreviations": {"CpH": "cyclopentadiene, C5H6", "Cp": "cyclopentadienyl, C5H5"}, "about": "A calculated cycle of thermal atomic layer deposition (ALD), in growth on one face of the film itself, so it says nothing of nucleation on another material. Its values are calculated, and use a measurement only where they say so. The precursor and the process may never have been tried, and volatility wasn't calculated. * marks an adsorbed species, (g) a gas and (s) a solid. Formulas show which atoms are joined, and no multiple bonds.", "caveat": "In rev-vdW-DF2's tests of this slab with Cl, CO and an adatom, a finer k-mesh than the energies' moved an energy of adsorption by up to 0.03 eV (1.3%), a wider cell (where the site was the same) by 0.01 eV (0.4%), and more held layers by 0.01 eV (0.6%), where the percentages are of those energies' mean size. In rev-vdW-DF2 3.5% of the bulk crystal's phonon modes are imaginary, down to 125i cm⁻¹, so it may distort, though this slab didn't. By that functional's static energies this ending would take up more N wherever the film is stable, so a lone fragment here binds to a face that would probably be partly covered. Vibrations are taken on a rigid slab, so by the reduced mass the stretch of a bond to one of its N, other than H's, can be a quarter or more too low. The film is taken to be this form of the crystal, though it may grow in another, or be amorphous.", "series": ["Thermal ALD on β-Mo₂N(001) with (CH3)3CNH2, in which the metal's precursor changes", "Thermal ALD on β-Mo₂N(001) from MoH2Cp2, in which the co-reactant changes", "Thermal ALD from MoH2Cp2 and (CH3)3CNH2, in which the film or its face changes"], "conditions": "MoH2Cp2 at 10 Pa for 2 s, then (CH3)3CNH2 at 100 Pa for 10 s, each followed by 5 s in vacuum.", "method": {"slab": "The slab was cut from the crystal at rev-vdW-DF2's lattice (a = 4.244, c = 7.987 Å), and is 10.3 Å thick, with its lowest 67% of atoms held and Mo and N outermost. In rev-vdW-DF2 it had the lowest surface energy of 12 endings with the film's own formula, of 8 low-index faces that aren't polar, each in its smallest cell.", "dft": "Plane-wave PAW DFT in our DFT code. Each adsorbed fragment and each step was calculated alone on a slab about 11 to 14 Å wide. Learned potentials proposed poses and paths, and rev-vdW-DF2 gave the structures and the adsorbates' harmonic vibrations. r²SCAN+rVV10, optB88-vdW and RPBE are single points on those. optB88-vdW is close kin to rev-vdW-DF2, so their agreement shows little. RPBE has no dispersion, and can leave a molecule unbound on those structures, which acts as a false barrier to its landing, so its kinetics means little for bulky precursors.", "network": "The steps were listed by rule: the loss of each ligand, the scissions of small fragments, chosen transfers of H and of ligands, and the ways to volatile products. A step outside that list may be faster. A metal complex or silane that any of our cycles doses is taken only in the pose in which it lands, even where a step makes it on the face. Some have a form that is lower by 0.2 to about 2 eV, so such a step can be far too slow. A larger ligand breaks down only by the one or two routes that a rough search with the learned potential PET-MAD found easiest, and takes H in one order. That choice matters: for one Ru precursor, adding other cycles' carbon fragments cut the growth 7 to 600 times, and the precursor's own deposition thousands of times. On a nitride the metal can also take one NH3, or a fragment of it, which may have fewer H as ligands leave. It keeps that while its other ligands leave in one assumed order. The metal and its N then join a nitride as at a kink, bare or with one adsorbed O, or in the further run with one halogen, and nitrides can grow in every run. No N bridges two adsorbed metal atoms, and the slab's own N can be bonded to, but leaves only by way of the solid. An amine or a hydrazine gives the metal N only by breaking on the face. For crowding, species with only N, H and the metal count as a co-reactant's, whichever reactant brought their N.", "rates": "Harmonic transition-state theory, on the adsorbates' own modes less a saddle's lowest, with those under 50 cm⁻¹ raised to that, and ideal gases with their full entropy. There's no tunnelling, and equivalent paths count once. Diffusion and a molecule's landing in its adsorbed state are assumed to have no barrier. An atom joins or leaves a solid, with no barrier, as a bare adatom. On a flat face a lone one usually lies well above the solid, so the last ligand may leave more easily at a real step or island. A metal atom can also do so with one of the face's O, as at a kink, and in a further run with one halogen. Either can give etching, which may or may not be real. Where DFT's layers of a compound film's own elements, or of Al or Zn, gather into islands, atoms also pass straight between those and the solids, which can speed etching as well as growth, though a step's values are a lone adatom's. Other atoms first have to leave theirs.", "simulation": "Our own mean-field rate equations, with 15 sites a nm² and nothing fitted to measurements, ran from the clean face for up to 100 cycles. Residues can go on building up for thousands, so even a growth that isn't marked as still changing may later fall, or stop. By-products never return, one with a metal, Si or B but no C or H leaves no faster than its vapour pressure in that functional allows (where it isn't also a reactant, and the calculated solids and 100 Pa of O2 can make it up; RPBE's is often many powers of ten above the others', and can give false etching), and the face keeps its structure. In a cycle, residues stay on top and block the face, and a solid that their chemical potentials favour is only noted. The precursor was also run by itself, on the steps that all its cycles on this face share, and once more with its metal's carbides, nitrides, oxides and phosphides free to grow and one atomic layer of the film within reach. Any carbon of its own can also become graphite, with no barrier, in a third such run, and in no other. In those three its own O, and its N except on a nitride, are crowded as its other fragments are. No other solid has a surface of its own, so the model can miss the growth of an oxide that ends a real window. The cycles ended sooner only where they repeated exactly, or were very slow to integrate. Any others are marked as still changing if their deposit varied by over 5% plus 0.005 atoms a nm² in the last 30, unless they swing. A swing's mean can depend on the time steps. The metal and each calculated compound of the film's two elements can grow, with no barrier to nucleation or to mixing, though a bare metal atom reaches a compound only through its pure solid, and one atomic layer of the earlier film can react in each cycle, or in the whole of a reactant's run by itself. Many windows rest on that depth. Bare foreign adatoms that are under 1e-20 a site name no solid, unless the face also holds islands of them, or bare carbon chains.", "crowding": "A fragment's binding weakens as in DFT's layers of it, or of one with the same two or more atoms other than H, and steeply beyond the densest, which a small cell can make too sharp for a large ligand. Any other, and NH3, is raised by the layer's spreading pressure times its van der Waals footprint, and if it's volatile by at most its binding. Any attraction in DFT's layers is left out, unless single atoms gather into islands. A gas with a calculated vapour pressure counts as volatile above 1e-4 Pa, a sharp switch that can itself start or stop the growth. Only this cycle's own layers lend their curves, so another cycle on this face may crowd the same fragment differently. A molecule that may lie on top of the layer takes almost no room, so one that evaporates slowly can pile up past a layer. A metal complex's saddle is raised as its reactants are, and any other by the mean of its two sides. There are no hydrogen bonds between unlike species, so NH3 and H2O are hindered too much. In 5678 of our rev-vdW-DF2 calculations of a fragment or a saddle in a layer of another, made after this rule was chosen, the mean rise was 0.52 eV, and 0.80 eV by this rule, whose mean error was 0.50 eV (77% of the rises' mean size). 40% of those layers were of O, CO, Cl or F, and 75% on pure metals. A full layer can jam, since a step's products need their whole size in it, which can give a false lack of growth. Growth can be very sensitive to those sizes: making one residue 7% smaller cut one cycle's a hundredfold, and giving fragments that differ only in H their own sizes, in place of one, moved some onsets by over 200 K, in several functionals alike. The model also assumes that H crowds only H, that bare metal atoms crowd only each other, that a co-reactant's own O, N, halogen, Si, B, Al or Zn species crowd only each other (but for O beside a halide or oxide precursor), and that all the rest crowd each other. In DFT's layers those groups do crowd each other. The assumption stands in for a real layer's defects and for reactions on top of it, so the groups' amounts can add up to more than a real face holds. One further run has a single group. Where a layer was calculated in two cells, and its lone fragment binds more strongly in the wider one than in the narrower, that gain is left out, as is any smaller repulsion."}, "checks_against_measurements": ["This model missed our pass mark against published processes (70% of each outcome right, and temperatures within 50 K, better than guessing their median and 75% in order). So did an earlier version, whose cases guided its changes. It ran at its own doses, on flat faces, and is fitted to no case, but wasn't built blind to any. Growth counted, self-limited or not, at any temperature that the paper tried, unless one foreign solid stayed favoured. The figures are rev-vdW-DF2's. Its new cases are too few for a pass. Of 6 processes that grew the metal, it grew it in 3, but all of those are just old cases with one more dose. In 6 that grew an oxide or a nitride, it grew no metal, but nothing else either. For 7 precursors, its temperatures of decomposition were a mean 219 K from the published ones (42% of the absolute temperature; +162 K with its sign), or 120 K (23%; +40 K) if their carbon can become graphite, against 85 K for guessing their median. Many of the published ones are only upper bounds, and one is disputed. On the old cases, which are no test of the changes, it grew the metal in 19 of the 24 that did (RPBE in 4, and rev-vdW-DF2 in 2 if every adsorbate crowds every other), and wrongly in 3 of the 11 that didn't. It was off by 78 K (16%; +58 K) in 18 lowest reported temperatures of growth, against 47 K for guessing, and by 267 K (50%; +255 K) in 8 of decomposition, or 126 K (24%; +37 K) with graphite, against 86 K. Temperatures outside 50 to 650 °C count as those ends, and without graphite 9 of the 15 precursors didn't decompose below 650 °C. Most of the processes that grew the metal burn the ligands of Ru, Rh or Ir, and none confirms the model's growth from a chloride, or of a silicide or an aluminide.", "The model also missed our pass mark on published processes for Co, Cu, Ni, Pt, W and four nitrides, with no silicide or aluminide among them. They were listed beforehand, but the model was then changed after runs on closely related cycles, and a few weren't calculated. In rev-vdW-DF2 it grew the metal in 13 of 15 that did (7 if every adsorbate crowds every other, and 4 in RPBE), though two of those were only a Cu precursor's own decomposition. The count stayed at 13 until more of nitrogen's steps were added, which made it 14, but that came after these results had been seen, so the gain is no test. It grew the metal in just 2 of 12 more that had been set aside as poorer tests. It grew a conducting nitride in 2 of 10 that did, and only from 450 °C. Of 28 that gave an oxide, another nitride or nothing, it wrongly grew the conductor in 11 (4 with that crowding), and nothing in 14. With O₂ or O₃ as the only co-reactant, all 12 processes of Co, Cu, Ni and W really gave oxides, but it gave the metal in 7. It was off by a mean 122 K (23% of the absolute temperature; +89 K with its sign) in 11 lowest reported temperatures of growth, most of all on the nitrides, against 79 K for guessing their median. In 11 temperatures of decomposition, many only bounds and none on Cu or Ni, it was off by 264 K (51%; +264 K), or 135 K (26%; +84 K) with graphite, against 66 K. Those figures count as 650 °C the 2 that didn't grow below that, and the 7 that didn't decompose (1 with graphite).", "Against the tabulated enthalpies of 26 whole reactions of 12 precursors (halides, carbonyls and RuO₄), for each molecule of precursor, the mean absolute error was 1.57 eV (47% of the mean size) in rev-vdW-DF2, 1.59 (47%) in r²SCAN+rVV10, 1.94 (57%) in optB88-vdW and 1.76 (52%) in RPBE. Every one was too far uphill in every method, so the methods' spread doesn't show this error. VASP repeated three of them in all but RPBE, and was a further 0.05 to 0.36 eV uphill (2% to 13% of the error). In rev-vdW-DF2, 93 differences between them of over 0.3 eV (5.1 on average) were 15% off, and 95% had the right sign. So rev-vdW-DF2 missed our pass mark (0.5 eV and 15%). For 3 that burn two precursors' ligands, the mean absolute error was 5.53 eV (8.9% of the mean size) in rev-vdW-DF2, 4.46 (7.1%) in r²SCAN+rVV10, 5.67 (9.1%) in optB88-vdW and 4.88 (7.8%) in RPBE. So rev-vdW-DF2 missed our pass mark (the same).", "Against 15 barriers of small molecules on Ru, Rh, Ir and NiAl, derived from measurements (three are those of functionals that match molecular beams, one of them RPBE), the mean absolute error was 0.41 eV (46% of the mean size) in rev-vdW-DF2, 0.50 (55%) in r²SCAN+rVV10, 0.35 (39%) in optB88-vdW and 0.16 (18%) in RPBE. On average rev-vdW-DF2 put the 7 from the gas 0.56 eV (77%) too low, the 5 splittings on the surface 0.29 eV (31%) too low and the 3 recombinations 0.28 eV (22%) too high. In rev-vdW-DF2, 29 differences between them of over 0.2 eV (0.87 on average) were 58% off, and 86% had the right sign. So rev-vdW-DF2 missed our pass mark (0.2 eV and 25%, with differences under 50% off and 85% right in sign). RPBE met it. Trends between faces are barely tested. No measured case had a halogen, a precursor or a large ligand, or was on Mo or a silicide.", "Against 9 binding energies of H, O and small molecules on Ru, Rh and Ir, derived from measurements, the mean absolute error was 0.33 eV (29% of the mean size) in rev-vdW-DF2, 0.49 (43%) in r²SCAN+rVV10, 0.33 (29%) in optB88-vdW and 0.29 (25%) in RPBE. In rev-vdW-DF2, all of them were too strong. RPBE's error is mostly that of NH₃ and two alkanes, which it binds too weakly or not at all. In rev-vdW-DF2, 7 differences between them of over 0.2 eV (0.61 on average) were 25% off, and 100% had the right sign. So rev-vdW-DF2 missed our pass mark (0.2 eV and 25%, with differences under 50% off and 85% right in sign). Trends between faces are barely tested. No measured case had a halogen, a precursor or a large ligand, or was on Mo or a compound."], "this_network": {"fragments": 112, "steps": {"with a saddle": 180, "with no saddle on their lowest proposed path": 4, "with an estimated top": 7}, "layers": 14}, "how_steps_are_given": "Each functional's list is the reaction energy and the barrier (electronic, in eV), and log10 of the rate constant per second at 200, 300 and 400 °C. All are for the bare face, and count from reactants that lie apart, so crowding changes them. A rate is the constant times each reactant's coverage, and a landing's is for one site at its dose's pressure. The bonds and the prefactor are rev-vdW-DF2's, and the prefactor goes with the electronic barrier at 300 °C. The lists of fastest steps rank only scissions, chosen transfers and desorption, and not additions or most other reverse steps, which may be faster.", "cycle": {"simulation": "rev-vdW-DF2's at 400 °C", "outcome": "no growth of Mo2N, with solid C favoured", "route": "A closed route for one unit of film, which doesn't run at any useful rate. It's pieced together from the commonest steps in any of that simulation's cycles, with a preference for taking up a co-reactant and for ordinary by-products. It builds more of a large ligand than it takes up, by running that ligand's breakdown backwards. That is unlikely to be real, as the listed steps can make few other large molecules.", "net": {"reaction": "2 MoH2Cp2(g) + (CH3)3CNH2(g) → Mo2N(s) + 61/14 CpH(g) + 31/14 CH4(g)", "electronic energy, and free energy at 200, 300 and 400 °C with each gas at 1 bar, in eV": {"rev-vdW-DF2": [-0.33, -3.18, -3.75, -4.31], "r²SCAN+rVV10": [0.07, -2.78, -3.35, -3.91], "optB88-vdW": [-0.49, -3.33, -3.91, -4.46], "RPBE": [-0.88, -3.72, -4.3, -4.85]}, "agreement": "The functionals agree on the sign at 300 °C, where they differ by up to 0.95 eV, or 25% of its mean size."}, "doses": [{"dose": "MoH2Cp2", "sum": "2 MoH2Cp2(g) + 5/14 CCHCHCC* + 9/14 CHC* + 13/14 C* + 135/14 H* + N* → Mo2N(s) + 61/14 CpH(g) + 31/14 CH4(g)", "steps": [{"step": "MoH2Cp2(g) → MoH2Cp2*", "times": "2", "rev-vdW-DF2": [-3.89, 0.0, 3.7, 3.7, 3.7], "r²SCAN+rVV10": [-4.25, 0.0, 3.7, 3.7, 3.7], "optB88-vdW": [-3.81, 0.0, 3.7, 3.7, 3.7], "RPBE": [-1.31, 0.0, 3.7, 3.7, 3.7]}, {"step": "MoH2Cp2* → MoH2(Cp)* + (Cp)*", "times": "2", "rev-vdW-DF2": [-0.38, 0.12, 12.0, 12.2, 12.4], "r²SCAN+rVV10": [-0.38, 0.13, 11.9, 12.2, 12.4], "optB88-vdW": [-0.39, 0.04, 12.8, 12.9, 13.0], "RPBE": [-0.51, 0.01, 13.0, 13.1, 13.1], "bonds_at_the_saddle": "Mo–C 3.11 Å", "log10_prefactor": 13.3}, {"step": "MoH2(Cp)* → MoH(Cp)* + H*", "times": "2", "rev-vdW-DF2": [0.13, 0.38, 9.3, 10.0, 10.5], "r²SCAN+rVV10": [0.2, 0.38, 9.4, 10.0, 10.5], "optB88-vdW": [0.23, 0.38, 9.4, 10.0, 10.5], "RPBE": [0.27, 0.46, 8.5, 9.3, 9.9], "bonds_at_the_saddle": "Mo–H 3.20 Å", "log10_prefactor": 13.4}, {"step": "MoH(Cp)* → Mo(Cp)* + H*", "times": "2", "rev-vdW-DF2": [0.36, 0.63, 7.3, 8.5, 9.3], "r²SCAN+rVV10": [0.37, 0.65, 7.0, 8.3, 9.1], "optB88-vdW": [0.29, 0.53, 8.3, 9.3, 10.0], "RPBE": [0.09, 0.36, 10.2, 10.8, 11.3], "bonds_at_the_saddle": "Mo–H 2.90 Å", "log10_prefactor": 14.0}, {"step": "Mo(Cp)* → Mo* + (Cp)*", "times": "2", "note": "Its lowest proposed path only rose, with no saddle, so the barrier is a lower bound for that path.", "rev-vdW-DF2": [0.76, 1.07, 2.5, 4.3, 5.6], "r²SCAN+rVV10": [1.05, 1.22, 0.9, 3.0, 4.5], "optB88-vdW": [0.88, 1.07, 2.5, 4.3, 5.6], "RPBE": [1.62, 1.62, -3.6, -0.7, 1.3], "log10_prefactor": 13.7}, {"step": "CCHCHCC* + H* → CHCHCHCC*", "times": "5/14", "rev-vdW-DF2": [-0.24, 0.73, 4.7, 6.2, 7.2], "r²SCAN+rVV10": [-0.42, 0.68, 5.2, 6.6, 7.5], "optB88-vdW": [-0.34, 0.69, 5.1, 6.5, 7.4], "RPBE": [-0.29, 0.67, 5.4, 6.7, 7.6], "bonds_at_the_saddle": "C–H 1.47 Å", "log10_prefactor": 12.6}, {"step": "CHCHCHCC* → cyclo[CCCHCHCH]*", "times": "5/14", "rev-vdW-DF2": [0.0, 1.27, -0.3, 2.1, 3.7], "r²SCAN+rVV10": [0.08, 1.41, -1.8, 0.8, 2.7], "optB88-vdW": [-0.01, 1.29, -0.5, 1.9, 3.6], "RPBE": [-0.1, 1.16, 0.9, 3.1, 4.6], "bonds_at_the_saddle": "C–C 2.07 Å", "log10_prefactor": 13.2}, {"step": "cyclo[CCCHCHCH]* + H* → cyclo[CCHCHCHCH]*", "times": "5/14", "rev-vdW-DF2": [0.08, 0.64, 5.9, 7.2, 8.0], "r²SCAN+rVV10": [0.05, 0.64, 5.9, 7.2, 8.0], "optB88-vdW": [0.03, 0.61, 6.2, 7.4, 8.2], "RPBE": [0.04, 0.61, 6.2, 7.4, 8.3], "bonds_at_the_saddle": "C–H 1.75 Å", "log10_prefactor": 12.8}, {"step": "cyclo[CCHCHCHCH]* + H* → (Cp)*", "times": "5/14", "rev-vdW-DF2": [0.19, 0.8, 4.3, 5.8, 6.9], "r²SCAN+rVV10": [0.19, 0.83, 4.0, 5.6, 6.7], "optB88-vdW": [0.14, 0.77, 4.6, 6.1, 7.1], "RPBE": [0.14, 0.76, 4.8, 6.2, 7.2], "bonds_at_the_saddle": "C–H 1.72 Å", "log10_prefactor": 12.8}, {"step": "(Cp)* + H* → CpH*", "times": "61/14", "rev-vdW-DF2": [-0.1, 1.04, 1.3, 3.3, 4.8], "r²SCAN+rVV10": [-0.18, 1.06, 1.1, 3.2, 4.6], "optB88-vdW": [-0.15, 1.0, 1.7, 3.7, 5.1], "RPBE": [-0.25, 1.01, 1.6, 3.6, 5.0], "bonds_at_the_saddle": "C–H 1.56 Å", "log10_prefactor": 12.5}, {"step": "CpH* → CpH(g)", "times": "61/14", "rev-vdW-DF2": [2.72, 2.72, -10.3, -5.3, -1.7], "r²SCAN+rVV10": [2.99, 2.99, -13.2, -7.6, -3.8], "optB88-vdW": [2.61, 2.61, -9.2, -4.3, -0.9], "RPBE": [1.18, 1.18, 6.1, 8.3, 9.8], "log10_prefactor": 18.7}, {"step": "CHC* + H* → CH2C*", "times": "9/14", "rev-vdW-DF2": [-0.39, 0.38, 7.8, 8.7, 9.2], "r²SCAN+rVV10": [-0.47, 0.32, 8.5, 9.2, 9.7], "optB88-vdW": [-0.46, 0.34, 8.2, 9.0, 9.5], "RPBE": [-0.58, 0.32, 8.5, 9.2, 9.7], "bonds_at_the_saddle": "C–H 1.72 Å", "log10_prefactor": 12.0}, {"step": "CH2C* + H* → CH3C*", "times": "9/14", "rev-vdW-DF2": [0.2, 0.55, 6.4, 7.6, 8.3], "r²SCAN+rVV10": [0.18, 0.55, 6.4, 7.6, 8.4], "optB88-vdW": [0.14, 0.52, 6.8, 7.9, 8.6], "RPBE": [0.11, 0.5, 7.0, 8.0, 8.7], "bonds_at_the_saddle": "C–H 1.71 Å", "log10_prefactor": 12.4}, {"step": "CH3C* → CH3* + C*", "times": "9/14", "rev-vdW-DF2": [-0.18, 0.78, 6.0, 7.4, 8.5], "r²SCAN+rVV10": [-0.21, 0.83, 5.6, 7.1, 8.1], "optB88-vdW": [-0.18, 0.79, 6.0, 7.4, 8.4], "RPBE": [-0.09, 0.77, 6.2, 7.6, 8.6], "bonds_at_the_saddle": "C–C 2.03 Å", "log10_prefactor": 14.3}, {"step": "C* + H* → CH*", "times": "11/7", "rev-vdW-DF2": [0.25, 0.76, 4.5, 6.0, 7.0], "r²SCAN+rVV10": [0.2, 0.73, 5.0, 6.4, 7.3], "optB88-vdW": [0.16, 0.74, 4.8, 6.3, 7.2], "RPBE": [0.09, 0.7, 5.3, 6.6, 7.5], "bonds_at_the_saddle": "C–H 1.51 Å", "log10_prefactor": 12.8}, {"step": "CH* + H* → CH2*", "times": "11/7", "rev-vdW-DF2": [0.59, 0.66, 5.2, 6.6, 7.5], "r²SCAN+rVV10": [0.54, 0.62, 5.7, 7.0, 7.8], "optB88-vdW": [0.54, 0.63, 5.5, 6.8, 7.7], "RPBE": [0.53, 0.61, 5.7, 7.0, 7.9], "bonds_at_the_saddle": "C–H 1.48 Å", "log10_prefactor": 12.4}, {"step": "CH2* + H* → CH3*", "times": "11/7", "rev-vdW-DF2": [0.22, 0.87, 3.1, 4.9, 6.1], "r²SCAN+rVV10": [0.15, 0.87, 3.1, 4.9, 6.1], "optB88-vdW": [0.08, 0.78, 4.1, 5.7, 6.8], "RPBE": [0.0, 0.76, 4.3, 5.8, 6.9], "bonds_at_the_saddle": "C–H 1.70 Å", "log10_prefactor": 12.5}, {"step": "CH3* + H* → CH4*", "times": "31/14", "rev-vdW-DF2": [0.08, 0.82, 3.8, 5.5, 6.7], "r²SCAN+rVV10": [0.05, 0.86, 3.4, 5.2, 6.4], "optB88-vdW": [-0.02, 0.79, 4.2, 5.8, 6.9], "RPBE": [-0.25, 0.66, 5.6, 7.0, 7.9], "bonds_at_the_saddle": "C–H 1.53 Å", "log10_prefactor": 12.7}, {"step": "CH4* → CH4(g)", "times": "31/14", "rev-vdW-DF2": [0.21, 0.21, 11.5, 11.8, 11.9], "r²SCAN+rVV10": [0.29, 0.29, 10.6, 11.0, 11.2], "optB88-vdW": [0.24, 0.24, 11.3, 11.5, 11.7], "RPBE": [-0.19, 0.0, 13.0, 13.1, 13.1], "log10_prefactor": 13.6}, {"step": "Mo* → Mo(s)", "times": "2", "reaction_energy_eV": {"rev-vdW-DF2": -2.04, "r²SCAN+rVV10": -2.27, "optB88-vdW": -1.96, "RPBE": -2.14}}, {"step": "2 Mo(s) + N* → Mo2N(s)", "reaction_energy_eV": {"rev-vdW-DF2": 0.17, "r²SCAN+rVV10": 0.2, "optB88-vdW": 0.15, "RPBE": 0.36}}]}, {"dose": "(CH3)3CNH2", "sum": "(CH3)3CNH2(g) → 5/14 CCHCHCC* + 9/14 CHC* + 13/14 C* + 135/14 H* + N*", "steps": [{"step": "(CH3)3CNH2(g) → (CH3)3CNH2*", "rev-vdW-DF2": [-1.59, 0.0, 5.0, 4.9, 4.9], "r²SCAN+rVV10": [-1.75, 0.0, 5.0, 4.9, 4.9], "optB88-vdW": [-1.67, 0.0, 5.0, 4.9, 4.9], "RPBE": [-0.46, 0.0, 4.8, 4.2, 3.8]}, {"step": "(CH3)3CNH2* → CH3C(CH2)(CH3)NH2* + H*", "rev-vdW-DF2": [-0.2, 0.65, 6.7, 7.6, 8.3], "r²SCAN+rVV10": [-0.24, 0.68, 6.3, 7.3, 8.0], "optB88-vdW": [-0.12, 0.73, 5.8, 6.9, 7.7], "RPBE": [0.09, 0.89, 4.0, 5.5, 6.5], "bonds_at_the_saddle": "C–H 1.53 Å", "log10_prefactor": 13.3}, {"step": "CH3C(CH2)(CH3)NH2* → CH3C(CH2)2NH2* + H*", "rev-vdW-DF2": [-0.38, 0.62, 7.8, 8.6, 9.2], "r²SCAN+rVV10": [-0.34, 0.66, 7.3, 8.2, 8.9], "optB88-vdW": [-0.25, 0.77, 6.2, 7.3, 8.1], "RPBE": [0.04, 0.97, 4.1, 5.5, 6.6], "bonds_at_the_saddle": "C–H 1.50 Å", "log10_prefactor": 14.0}, {"step": "CH3C(CH2)2NH2* → CH3C(CH)(CH2)NH2* + H*", "rev-vdW-DF2": [0.02, 0.65, 7.0, 8.0, 8.8], "r²SCAN+rVV10": [0.06, 0.67, 6.8, 7.9, 8.6], "optB88-vdW": [0.09, 0.66, 6.8, 7.9, 8.7], "RPBE": [0.12, 0.69, 6.5, 7.7, 8.5], "bonds_at_the_saddle": "C–H 1.80 Å", "log10_prefactor": 13.7}, {"step": "CH3C(CH)(CH2)NH2* → CH3C(C)(CH2)NH2* + H*", "rev-vdW-DF2": [-0.25, 0.28, 11.1, 11.5, 11.7], "r²SCAN+rVV10": [-0.13, 0.34, 10.5, 11.0, 11.3], "optB88-vdW": [-0.12, 0.38, 10.1, 10.7, 11.0], "RPBE": [-0.17, 0.33, 10.6, 11.1, 11.4], "bonds_at_the_saddle": "C–H 1.43 Å", "log10_prefactor": 14.0}, {"step": "CH3C(C)(CH2)NH2* → CH3C(C)CH2* + NH2*", "rev-vdW-DF2": [-0.51, 1.02, 4.6, 6.4, 7.6], "r²SCAN+rVV10": [-0.58, 1.08, 4.0, 5.9, 7.2], "optB88-vdW": [-0.54, 0.95, 5.4, 7.0, 8.2], "RPBE": [-0.4, 0.98, 5.1, 6.8, 8.0], "bonds_at_the_saddle": "C–N 2.31 Å", "log10_prefactor": 15.4}, {"step": "CH3C(C)CH2* → CH2C(C)CH2* + H*", "rev-vdW-DF2": [-0.52, 0.37, 9.9, 10.4, 10.7], "r²SCAN+rVV10": [-0.53, 0.41, 9.5, 10.0, 10.4], "optB88-vdW": [-0.45, 0.43, 9.4, 9.9, 10.3], "RPBE": [-0.38, 0.47, 8.9, 9.5, 10.0], "bonds_at_the_saddle": "C–H 1.54 Å", "log10_prefactor": 13.7}, {"step": "CH2C(C)CH2* → CH2CC* + CH2*", "rev-vdW-DF2": [0.3, 1.59, -2.7, 0.2, 2.2], "r²SCAN+rVV10": [0.28, 1.64, -3.1, -0.2, 1.9], "optB88-vdW": [0.38, 1.58, -2.6, 0.3, 2.3], "RPBE": [0.46, 1.7, -3.8, -0.7, 1.4], "bonds_at_the_saddle": "C–C 2.20 Å", "log10_prefactor": 14.2}, {"step": "CH2CC* → CH2C* + C*", "rev-vdW-DF2": [-0.71, 1.71, -3.6, -0.5, 1.7], "r²SCAN+rVV10": [-0.67, 1.85, -5.1, -1.7, 0.7], "optB88-vdW": [-0.64, 1.69, -3.4, -0.3, 1.9], "RPBE": [-0.61, 1.57, -2.1, 0.8, 2.8], "bonds_at_the_saddle": "C–C 2.05 Å", "log10_prefactor": 14.6}, {"step": "CH2C* → CHC* + H*", "rev-vdW-DF2": [0.39, 0.77, 6.1, 7.4, 8.2], "r²SCAN+rVV10": [0.47, 0.79, 5.9, 7.2, 8.1], "optB88-vdW": [0.46, 0.8, 5.8, 7.1, 8.0], "RPBE": [0.58, 0.9, 4.7, 6.2, 7.3], "bonds_at_the_saddle": "C–H 1.72 Å", "log10_prefactor": 14.1}, {"step": "CH2* → CH* + H*", "rev-vdW-DF2": [-0.59, 0.08, 12.5, 12.6, 12.6], "r²SCAN+rVV10": [-0.54, 0.08, 12.5, 12.6, 12.6], "optB88-vdW": [-0.54, 0.1, 12.3, 12.4, 12.5], "RPBE": [-0.53, 0.08, 12.5, 12.5, 12.6], "bonds_at_the_saddle": "C–H 1.48 Å", "log10_prefactor": 13.3}, {"step": "NH2* → NH* + H*", "rev-vdW-DF2": [-0.28, 1.1, 2.9, 4.7, 6.0], "r²SCAN+rVV10": [-0.14, 1.23, 1.5, 3.5, 5.0], "optB88-vdW": [-0.21, 1.15, 2.4, 4.3, 5.6], "RPBE": [-0.09, 1.25, 1.4, 3.4, 4.9], "bonds_at_the_saddle": "N–H 1.34 Å", "log10_prefactor": 14.4}, {"step": "CH* → C* + H*", "rev-vdW-DF2": [-0.25, 0.51, 8.4, 9.2, 9.8], "r²SCAN+rVV10": [-0.2, 0.53, 8.3, 9.1, 9.7], "optB88-vdW": [-0.16, 0.57, 7.8, 8.7, 9.3], "RPBE": [-0.09, 0.61, 7.4, 8.4, 9.1], "bonds_at_the_saddle": "C–H 1.51 Å", "log10_prefactor": 13.8}, {"step": "NH* → H* + N*", "rev-vdW-DF2": [-0.07, 1.09, 2.9, 4.7, 6.0], "r²SCAN+rVV10": [-0.04, 1.09, 2.9, 4.7, 5.9], "optB88-vdW": [-0.01, 1.12, 2.5, 4.4, 5.7], "RPBE": [0.01, 1.11, 2.6, 4.5, 5.8], "bonds_at_the_saddle": "N–H 1.45 Å", "log10_prefactor": 14.3}, {"step": "CHC* + H* → C2H2*", "times": "5/14", "rev-vdW-DF2": [0.16, 0.48, 7.1, 8.0, 8.7], "r²SCAN+rVV10": [0.1, 0.44, 7.6, 8.5, 9.1], "optB88-vdW": [0.06, 0.46, 7.3, 8.3, 8.9], "RPBE": [0.06, 0.44, 7.6, 8.5, 9.1], "bonds_at_the_saddle": "C–H 1.57 Å", "log10_prefactor": 12.3}, {"step": "C2H2* + C* → CHCHC*", "times": "5/14", "rev-vdW-DF2": [1.06, 1.66, -5.2, -2.1, 0.1], "r²SCAN+rVV10": [1.07, 1.6, -4.6, -1.6, 0.5], "optB88-vdW": [0.98, 1.73, -5.9, -2.7, -0.4], "RPBE": [0.77, 1.45, -2.9, -0.2, 1.7], "bonds_at_the_saddle": "C–C 1.83 Å", "log10_prefactor": 12.5}, {"step": "CHCHC* + C* → CHCHCC*", "times": "5/14", "rev-vdW-DF2": [0.28, 1.52, -4.2, -1.4, 0.6], "r²SCAN+rVV10": [0.17, 1.45, -3.5, -0.8, 1.1], "optB88-vdW": [0.25, 1.57, -4.8, -1.8, 0.2], "RPBE": [0.31, 1.62, -5.4, -2.3, -0.2], "bonds_at_the_saddle": "C–C 1.86 Å", "log10_prefactor": 12.0}, {"step": "CHCHCC* + C* → CCHCHCC*", "times": "5/14", "rev-vdW-DF2": [0.51, 1.31, -1.1, 1.3, 3.0], "r²SCAN+rVV10": [0.61, 1.38, -1.8, 0.8, 2.6], "optB88-vdW": [0.43, 1.37, -1.7, 0.8, 2.6], "RPBE": [0.31, 1.34, -1.4, 1.1, 2.9], "bonds_at_the_saddle": "C–C 1.87 Å", "log10_prefactor": 12.9}]}]}, "competing_reactions": {"fastest_steps_of_each_reactant_and_ligand": {"MoH2Cp2*": [{"step": "MoH2Cp2* → MoH2(Cp)* + (Cp)*", "values": "as above"}, {"step": "MoH2Cp2* → MoHCp2* + H*", "rev-vdW-DF2": [0.23, 0.46, 9.0, 9.7, 10.3], "r²SCAN+rVV10": [0.29, 0.45, 9.1, 9.8, 10.4], "optB88-vdW": [0.29, 0.46, 8.9, 9.7, 10.3], "RPBE": [0.34, 0.52, 8.3, 9.2, 9.8], "bonds_at_the_saddle": "Mo–H 3.07 Å", "log10_prefactor": 13.8}, {"step": "MoH2Cp2* → MoH2(cyclo[CCHCHCHCH])(Cp)* + H*", "rev-vdW-DF2": [-0.25, 0.48, 8.7, 9.4, 9.9], "r²SCAN+rVV10": [-0.24, 0.53, 8.2, 9.0, 9.5], "optB88-vdW": [-0.23, 0.55, 8.0, 8.8, 9.3], "RPBE": [-0.18, 0.65, 7.0, 7.9, 8.6], "bonds_at_the_saddle": "C–H 1.53 Å", "log10_prefactor": 13.6}, {"step": "MoH2Cp2* → MoH2Cp2(g)", "rev-vdW-DF2": [3.89, 3.89, -23.7, -16.4, -11.2], "r²SCAN+rVV10": [4.25, 4.25, -27.6, -19.5, -13.9], "optB88-vdW": [3.81, 3.81, -23.0, -15.7, -10.7], "RPBE": [1.31, 1.31, 3.7, 6.3, 8.0], "log10_prefactor": 17.8}], "(CH3)3CNH2*": [{"step": "(CH3)3CNH2* → CH3C(CH2)(CH3)NH2* + H*", "values": "as above"}, {"step": "(CH3)3CNH2* → (CH3)3CNH2(g)", "rev-vdW-DF2": [1.59, 1.59, 1.1, 3.9, 5.8], "r²SCAN+rVV10": [1.75, 1.75, -0.5, 2.5, 4.7], "optB88-vdW": [1.67, 1.67, 0.2, 3.2, 5.2], "RPBE": [0.46, 0.46, 13.0, 13.1, 13.1], "log10_prefactor": 17.9}, {"step": "(CH3)3CNH2* → CH3C(CH3)CH3* + NH2*", "rev-vdW-DF2": [-0.3, 1.31, 0.9, 3.0, 4.5], "r²SCAN+rVV10": [-0.43, 1.38, 0.1, 2.4, 4.0], "optB88-vdW": [-0.32, 1.3, 1.0, 3.1, 4.6], "RPBE": [0.04, 1.45, -0.7, 1.7, 3.4], "bonds_at_the_saddle": "C–N 2.39 Å", "log10_prefactor": 14.5}], "(Cp)*": [{"step": "(Cp)* → cyclo[CCHCHCHCH]* + H*", "rev-vdW-DF2": [-0.19, 0.61, 7.8, 8.8, 9.4], "r²SCAN+rVV10": [-0.19, 0.64, 7.5, 8.5, 9.2], "optB88-vdW": [-0.14, 0.63, 7.6, 8.6, 9.3], "RPBE": [-0.14, 0.61, 7.7, 8.7, 9.4], "bonds_at_the_saddle": "C–H 1.72 Å", "log10_prefactor": 14.1}]}, "the_precursor_alone": {"about": "One dose and purge of the precursor on the clean face at 400 °C, in rev-vdW-DF2's simulation.", "gases_given_off_less_taken_up_per_nm2": {"H2(g)": 7.8, "MoH2Cp2(g)": -1.9}, "left_on_each_nm2": {"N*": 5.0, "CCHCHCC*": 3.9}, "one_of_its_routes": "MoH2Cp2(g) → Mo(s) + 2 CCHCHCC* + 4 H2(g)", "steps": [{"step": "MoH2Cp2(g) → MoH2Cp2*", "values": "as above"}, {"step": "MoH2Cp2* → MoH2(Cp)* + (Cp)*", "values": "as above"}, {"step": "MoH2(Cp)* → MoH(Cp)* + H*", "values": "as above"}, {"step": "MoH(Cp)* → Mo(Cp)* + H*", "values": "as above"}, {"step": "Mo(Cp)* → Mo(cyclo[CCHCHCHCH])* + H*", "rev-vdW-DF2": [-0.02, 0.64, 7.1, 8.0, 8.7], "r²SCAN+rVV10": [0.07, 0.78, 5.7, 6.8, 7.7], "optB88-vdW": [0.16, 0.81, 5.3, 6.5, 7.4], "RPBE": [0.46, 1.1, 2.2, 3.9, 5.2], "bonds_at_the_saddle": "C–H 1.60 Å", "log10_prefactor": 13.6}, {"step": "Mo(cyclo[CCHCHCHCH])* → Mo* + cyclo[CCHCHCHCH]*", "note": "Its top is the highest of several saddles.", "rev-vdW-DF2": [0.6, 1.57, -2.6, 0.3, 2.3], "r²SCAN+rVV10": [0.79, 1.66, -3.6, -0.6, 1.6], "optB88-vdW": [0.58, 1.44, -1.3, 1.3, 3.2], "RPBE": [1.02, 1.42, -1.1, 1.5, 3.4], "bonds_at_the_saddle": "Mo–C 2.12 Å", "log10_prefactor": 14.0}, {"step": "(Cp)* → cyclo[CCHCHCHCH]* + H*", "values": "as above"}, {"step": "cyclo[CCHCHCHCH]* → cyclo[CCCHCHCH]* + H*", "times": "2", "rev-vdW-DF2": [-0.08, 0.56, 8.4, 9.2, 9.9], "r²SCAN+rVV10": [-0.05, 0.59, 8.1, 9.0, 9.7], "optB88-vdW": [-0.03, 0.58, 8.1, 9.1, 9.7], "RPBE": [-0.04, 0.56, 8.3, 9.2, 9.8], "bonds_at_the_saddle": "C–H 1.75 Å", "log10_prefactor": 14.2}, {"step": "cyclo[CCCHCHCH]* → CHCHCHCC*", "times": "2", "rev-vdW-DF2": [0.0, 1.26, 0.4, 2.7, 4.3], "r²SCAN+rVV10": [-0.08, 1.32, -0.3, 2.1, 3.8], "optB88-vdW": [0.01, 1.29, 0.1, 2.4, 4.0], "RPBE": [0.1, 1.26, 0.5, 2.7, 4.3], "bonds_at_the_saddle": "C–C 2.07 Å", "log10_prefactor": 13.8}, {"step": "CHCHCHCC* → CCHCHCC* + H*", "times": "2", "rev-vdW-DF2": [0.24, 0.97, 4.8, 6.4, 7.5], "r²SCAN+rVV10": [0.42, 1.11, 3.4, 5.2, 6.5], "optB88-vdW": [0.34, 1.03, 4.2, 5.9, 7.1], "RPBE": [0.29, 0.96, 4.9, 6.5, 7.6], "bonds_at_the_saddle": "C–H 1.47 Å", "log10_prefactor": 15.0}, {"step": "2 H* → H2*", "times": "4", "rev-vdW-DF2": [0.37, 0.56, 6.6, 7.8, 8.6], "r²SCAN+rVV10": [0.29, 0.45, 7.8, 8.8, 9.4], "optB88-vdW": [0.26, 0.44, 7.8, 8.8, 9.4], "RPBE": [0.26, 0.42, 8.0, 8.9, 9.6], "bonds_at_the_saddle": "H–H 1.35 Å", "log10_prefactor": 12.7}, {"step": "H2* → H2(g)", "times": "4", "rev-vdW-DF2": [0.58, 0.58, 9.6, 10.5, 11.2], "r²SCAN+rVV10": [0.69, 0.69, 8.4, 9.5, 10.3], "optB88-vdW": [0.55, 0.55, 9.9, 10.7, 11.3], "RPBE": [0.33, 0.33, 12.3, 12.7, 13.0], "log10_prefactor": 15.6}, {"step": "Mo* → Mo(s)", "values": "as above"}]}, "by_thermodynamics": {"about": "Each reactant's most favourable overall reaction by itself or with the film, whatever its rate, among the calculated solids and this network's gases, by rev-vdW-DF2's free energy at 300 °C.", "MoH2Cp2": {"reaction": "19 Mo2N(s) + MoH2Cp2(g) → 10 Mo2C(s) + 19 MoN(s) + 6 H2(g)", "electronic energy, and free energy at 200, 300 and 400 °C with each gas at 1 bar, in eV": {"rev-vdW-DF2": [-7.18, -10.01, -10.34, -10.67], "r²SCAN+rVV10": [-7.17, -10.0, -10.34, -10.66], "optB88-vdW": [-7.01, -9.84, -10.17, -10.5], "RPBE": [-4.32, -7.15, -7.49, -7.81]}, "agreement": "The functionals agree on the sign at 300 °C, where they differ by up to 2.85 eV, or 30% of its mean size."}, "(CH3)3CNH2": {"reaction": "9 Mo2N(s) + (CH3)3CNH2(g) → 4 Mo2C(s) + 10 MoN(s) + 11/2 H2(g)", "electronic energy, and free energy at 200, 300 and 400 °C with each gas at 1 bar, in eV": {"rev-vdW-DF2": [-1.06, -4.14, -4.53, -4.91], "r²SCAN+rVV10": [-0.79, -3.88, -4.26, -4.65], "optB88-vdW": [-1.09, -4.17, -4.56, -4.95], "RPBE": [0.55, -2.53, -2.92, -3.31]}, "agreement": "The functionals agree on the sign at 300 °C, where they differ by up to 1.64 eV, or 40% of its mean size."}}, "decomposition_in_the_gas": {"method": "Single points in Gaussian bases in our DFT code, on PBE0-D3(BJ) structures, for the single steps that a search with the learned potential OrbMol-v2 found likeliest. Saddles have transition-state theory's rates, and bonds that break without one a ceiling, from rejoining at every collision. The rates are for 10 Pa of the vapour in 100 Pa of N2, and are forward ones alone, so less is lost where the products rejoin. Surfaces, chains and routes of several steps aren't counted, and can be far faster. Against 5 measured rates of silanes' and aluminium alkyls' eliminations at high pressure, the rates were off by a mean factor of 18.1 in ωB97M-V, 19.8 in PBE0-D3(BJ) and 86.0 in r²SCAN-D4. As free-energy barriers, in ωB97M-V, 8 differences between them of over 0.2 eV (0.68 on average) were 29% off, and 100% had the right sign. So ωB97M-V missed our pass mark (tenfold, with differences under 50% off and 85% right in sign). No transition metal's rate was checked, nor the slowing at low pressure. These rates aren't in the simulation.", "MoH2Cp2": {"fastest_at_400_°C": "MoH2Cp2 → MoCp2 + H2", "doubts": ["Some of these results are doubtful; see the notes after them."], "log10 of a ceiling on the calculated channels' forward rate per second at 200, 300 and 400 °C": {"ωB97M-V": [-1.3, 1.6, 3.7], "PBE0-D3(BJ)": [-1.9, 1.2, 3.3], "r²SCAN-D4": [-2.4, 0.8, 3.0], "ωB97M(2)": [-4.0, -0.6, 1.8]}, "notes_on_the_results": {"doubts": ["The fastest channel, MoH2Cp2 → MoCp2 + H2, needs a change of spin, so its real rate may be lower by many powers of ten.", "CCSD(T)'s barrier of MoH2Cp2 → MoCp2 + H2 isn't given, as its restricted orbitals can't hold opposed spins."]}}, "(CH3)3CNH2": {"fastest_at_400_°C": "(CH3)3CNH2 → CH3C(CH3)NH2 + CH3", "log10 of a ceiling on the calculated channels' forward rate per second at 200, 300 and 400 °C": {"ωB97M-V": [-17.9, -11.6, -7.0], "PBE0-D3(BJ)": [-16.1, -9.9, -5.6], "r²SCAN-D4": [-13.8, -7.9, -3.9], "ωB97M(2)": [-18.6, -12.3, -7.6], "CCSD(T)": [-18.3, -11.8, -7.1]}}}}, "simulated_growth": {"about": "Simulated every 25 °C. Growth is the metal's atoms a nm² in the last cycle, and counts from 0.15. It's unlimited, as in chemical vapour deposition, if it's over 30 or if a dose of the precursor by itself still deposits over a quarter as much after 200 to 1,900 s of it, on the shared steps, which lack any traps or routes that this cycle's add. That deposit may then still be changing, by tenfold or more. What one reactant deposits otherwise is named at about that share, and etching is a net loss of the metal. Such rates assume an endless supply of gas. Self-limited growth needn't be saturated, since the cycle may clear the residues that stop a reactant by itself. A window is where growth is self-limited, the metal's share of the deposit is within 9 at.% of the film's, the precursor doesn't go on depositing with its residues, and no foreign solid is named. One is named only if it's favoured at the end of every dose (in unlimited growth, of the precursor's), among the elements and the incomplete set of compounds, nearly all binary, that were calculated. The face also has to hold over one atom a nm² of each of its foreign elements, even if only in whole ligands, so a solid may be favoured within a window too. Of several, the one that gains most for each of its atoms is named, though another may be more stable. All four functionals put every checked deposition from a halide, a carbonyl or RuO4 too far uphill, by about half of its enthalpy's mean size, so a lack of growth, or etching, may be false even where they agree.", "doubt": "On a nitride the model has only some of the states through which a real cycle may run, and the metal has to lose its halogens and organic ligands before it joins the film. That can decide the outcome, so a lack of growth may be false. As the precursor lands, a ligand already lets go of much of its hold on the metal, so its binding includes that, and its first barriers aren't those of the whole molecule. Whether a search finds such a form is partly chance, and can make similar precursors' binding differ by over 2 eV. The precursor's carbon has no sink in the model's main runs, so any that stays shuts the face, and limits the growth by assumption. A lack of deposition by the precursor alone, or a window's upper end, is therefore no sign that it's stable. In the other limit, if its carbon can also become graphite with no barrier, which may be too easy, the precursor alone first goes on depositing at 300 °C in rev-vdW-DF2. Only bare C atoms and chains become graphite, so any other fragments can jam the face, and delay that by over 100 K.", "rev-vdW-DF2": {"outcomes": {"50 to 650 °C": "no growth of Mo2N, with solid C favoured"}, "°C": [100, 150, 200, 250, 300, 350, 400], "Mo in a cycle": [0, 0, 0, 0, 0, 0, 0], "N in a cycle": [0, 0, 0, 0, 0, 0, 0], "Mo from the precursor alone, with no sink for its carbon": [0, 0, 0.02, 0, 0, 0, 0], "Mo from the precursor alone, if its residues can form solids, and its carbon graphite, with no barrier": [0, 0, 0.022, 0, 2.1, 2.3, 5.0], "where_the_film_loses_almost_only_N,_which_can't_last": "550 °C", "C left in broken ligands by its first dose": [17, 19, 20, 20, 20, 20, 19], "at_400_°C_where_the_cycles_give_no_growth": {"left_on_each_nm2": {"N*": 5.6, "CCHCHCC*": 3.9}}}, "r²SCAN+rVV10": {"outcomes": {"50 °C": "no growth of Mo2N, with solid MoC favoured", "75 to 650 °C": "no growth of Mo2N, with solid C favoured"}, "°C": [100, 150, 200, 250, 300, 350, 400], "Mo in a cycle": [0, 0, 0.0062, 0, 0, 0, 0], "N in a cycle": [0, 0, 0, 0, 0, 0, 0], "Mo from the precursor alone, with no sink for its carbon": [0, 0, 0, 0.015, 0, 0, 0], "Mo from the precursor alone, if its residues can form solids, and its carbon graphite, with no barrier": [0, 0, 0, 0.016, 0.62, 2.2, 3.7], "where_the_film_loses_almost_only_N,_which_can't_last": "550 °C", "C left in broken ligands by its first dose": [11, 18, 19, 20, 20, 20, 20], "at_400_°C_where_the_cycles_give_no_growth": {"left_on_each_nm2": {"N*": 5.6, "CCHCHCC*": 3.9, "C*": 0.084}}}, "optB88-vdW": {"outcomes": {"50 to 650 °C": "no growth of Mo2N, with solid C favoured"}, "°C": [100, 150, 200, 250, 300, 350, 400], "Mo in a cycle": [0, 0.0061, 0, 0, 0, 0, 0], "N in a cycle": [0, 0, 0, 0, 0, 0, 0], "Mo from the precursor alone, with no sink for its carbon": [0, 0.0091, 0, 0, 0, 0, 0], "Mo from the precursor alone, if its residues can form solids, and its carbon graphite, with no barrier": [0, 0.0091, 0, 0, 1.1, 2.1, 3.0], "still_changing_in_the_last_cycle": "550 °C", "C left in broken ligands by its first dose": [19, 19, 20, 20, 19, 19, 19], "at_400_°C_where_the_cycles_give_no_growth": {"left_on_each_nm2": {"N*": 5.6, "CCHCHCC*": 3.8}}}, "RPBE": {"outcomes": {"50 °C": "no growth of Mo2N, with solid Mo2C favoured", "75 to 650 °C": "no growth of Mo2N, with solid C favoured"}, "°C": [100, 150, 200, 250, 300, 350, 400], "Mo in a cycle": [0, 0, 0, 0, 0, 0, 0], "N in a cycle": [0, 0, 0, 0, 0, 0, 0], "Mo from the precursor alone, with no sink for its carbon": [0, 0.011, 0, 0, 0, 0, 0], "Mo from the precursor alone, if its residues can form solids, and its carbon graphite, with no barrier": [0, 0.013, 0, 0.14, 2.5, 11, 110], "where_the_film_loses_almost_only_N,_which_can't_last": "425 °C", "C left in broken ligands by its first dose": [11, 14, 16, 15, 14, 14, 13], "at_400_°C_where_the_cycles_give_no_growth": {"left_on_each_nm2": {"N*": 5.7, "C*": 5.1, "CCHCHCC*": 0.97, "C2*": 0.63}}}, "rev-vdW-DF2, if every adsorbate crowds every other": {"50 °C": "no growth of Mo2N, with solid MoC favoured", "75 to 650 °C": "no growth of Mo2N, with solid C favoured"}}, "one_simulated_cycle": {"about": "Cycle 100 of rev-vdW-DF2's simulation at 400 °C, on each nm². Only the largest amounts are given.", "doses": [{"dose": "MoH2Cp2", "gases_given_off_less_taken_up": {}, "left_after_its_purge": {"N*": 5.6, "CCHCHCC*": 3.9}, "change_in_solids": {}}, {"dose": "(CH3)3CNH2", "gases_given_off_less_taken_up": {}, "left_after_its_purge": {"N*": 5.6, "CCHCHCC*": 3.9}, "change_in_solids": {}}]}, "simulated_window_up_to_400_°C": {"rev-vdW-DF2": "none", "r²SCAN+rVV10": "none", "optB88-vdW": "none", "RPBE": "none", "agreement": "No functional has one.", "rev-vdW-DF2, if every adsorbate crowds every other": "none"}}